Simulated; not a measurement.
{"formula": "LiCuPa2S5", "space_group": "Cmc2_1", "property": "orbital make-up of the electronic states", "method": {"name": "r²SCAN, with Löwdin's projections of the states", "program": "our DFT code", "known_error": "In our tests on 61 crystals, our DFT code and VASP agreed within 0.05 eV on a centre and 1 point on a share nine times in ten, but another choice of orbitals often changes a share by 10 to 60% of itself, and typically moves a centre by 0.1 eV, or by 0.3 for an early metal's d and 0.7 for a metal's p."}, "notes": ["Our DFT code projects the states on free atoms' orbitals, made orthogonal by Löwdin's method, and our own script averages over energy, so counts and shares are approximate.", "A shell's centre is the mean energy of the middle 80% of its filled states, over all its element's atoms, and its marks are the means around their 10% and 90% points. Its count includes its share of the bonds, so a formally empty shell has one too.", "Energies are from the valence-band top, and states are counted down to −12 eV, or −17 for Pa 6d and S 3p. A shell may have gaps between its marks, so its centre is a mean and needn't be a level. Weight in a distant band can pull a mark far out, and the centre too.", "In reality the 5f states of Pa are much changed by spin–orbit coupling and by correlation, which are left out, so their figures are only a rough guide.", "The shares of the highest filled and the lowest empty state are means over any states that are degenerate with them. Those within 0.3 eV can differ, since a flatter band nearby can outweigh that state.", "The rest of the states lies in shells that aren't named, such as most elements' outer s, or in no orbital, as between the atoms. Most metals' empty p shells aren't projected on, so their neighbours' counts and shares take in part of that weight.", "The d shell of Pa is wide enough to take in part of the neighbours' states, so its weight in the filled states can be too high.", "The remaining notes are on the crystal's structure and ground state.", "Few compounds of Pa have been made, so a missing competing phase is likelier than usual.", "A partly filled 5f shell has several states in r²SCAN, and a calculation can end in one that is up to 0.1 eV per atom above the lowest, with another gap and another ranking of the magnetic orders.", "r²SCAN puts the filled 5f levels of protactinium too high and the empty ones too low, so the real gap may be much wider than r²SCAN's.", "The ground state's band edges weren't searched for again with spin–orbit coupling, so its gap with that may be too wide. The ground state's two gaps alone don't show whether spin–orbit coupling has inverted the bands.", "r²SCAN can choose the wrong magnetic order, or give one to a crystal that really has none."], "caution": "The crystal's structure or ground state is in some doubt; see the notes after the results.", "values": {"filled_shells": {"Cu 3d": {"electrons_per_atom": 9.6, "centre_eV": -2.88, "lower_mark_eV": -4.7, "upper_mark_eV": -1.3}, "Pa 6d": {"electrons_per_atom": 2.6, "centre_eV": null, "lower_mark_eV": null, "upper_mark_eV": -1.5}, "Pa 5f": {"electrons_per_atom": 1.7, "centre_eV": -1.44, "lower_mark_eV": -4.2, "upper_mark_eV": -0.1}, "S 3p": {"electrons_per_atom": 4.5, "centre_eV": -3.7, "lower_mark_eV": -5.6, "upper_mark_eV": -1.5}}, "shares_within_0.3_eV_of_the_valence_band_top_percent": {"Pa 5f": 74, "Pa 6d": 13, "S 3p": 8, "Cu 3d": 2, "the rest": 2}, "shares_within_0.3_eV_of_the_conduction_band_bottom_percent": {"Pa 5f": 73, "Pa 6d": 20, "S 3p": 3, "Cu 3d": 1, "the rest": 3}, "shares_of_the_highest_filled_state_percent": {"Pa 5f": 66, "Pa 6d": 25, "S 3p": 5, "Cu 3d": 1, "the rest": 3}, "shares_of_the_lowest_empty_state_percent": {"Pa 5f": 53, "Pa 6d": 36, "S 3p": 4, "Cu 3d": 1, "the rest": 5}}, "structure": {"cell": {"a": 3.749, "b": 15.732, "c": 11.461}, "sites": [["Li", "4a", 0, 0.1739, 0], ["Cu", "4a", 0, 0.4492, 0.3954], ["Pa", "4a", 0, 0.1227, 0.3141], ["Pa", "4a", 0, 0.1252, 0.6647], ["S", "4a", 0, 0.0056, 0.9823], ["S", "4a", 0, 0.3051, 0.6567], ["S", "4a", 0, 0.3118, 0.3279], ["S", "4a", 0, 0.3329, 0.9892], ["S", "4a", 0, 0.4946, 0.7157]], "relaxed_in": "r²SCAN", "starting_structure": "a calculated one from the Alexandria database"}, "ground_state": {"method": "r²SCAN", "program": "our DFT code", "energy_above_hull_meV_per_atom": 31, "magnetic_order": "antiferromagnetic"}, "notes_on_the_results": {"notes": ["Part of Pa 6d lies far down, among the s bands, which pull its lower mark down to −13.3 eV, and can pull its centre too, which comes out at −5.35 eV, so neither is given as a value.", "The remaining notes are on the crystal's structure and ground state.", "The ground state's moments on protactinium are the spins alone, without the orbital moments that spin–orbit coupling brings. The real moments on protactinium, and their order, may be quite different, or they may vanish."]}, "run_times": {"this_property": ["Our DFT code, r²SCAN single point with density of states (36 atoms, 72 k-points, 300-point k-mesh for the density of states, spin-polarised): 21 min on 16 vCPUs (Intel Xeon)."]}}